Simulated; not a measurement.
{"formula": "SrCaZnBi2", "space_group": "Cmc2_1", "property": "relaxed structure and formation energy", "method": {"name": "r²SCAN+rVV10", "program": "dft", "known_error": "On compounds with a large volume per atom in our tests, it missed measured formation enthalpies by 0.06 eV per atom and volumes by 1.7% on average. Its competing phases and elements may have used one too. Put on one zero, their energies agreed within 0.13 meV per atom in nine of ten, but about one magnetic run in fifty ended in another state."}, "notes": ["A learned potential took the relaxation's first steps, and DFT finished it. No distortion of lower symmetry was looked for, except any that an order of spins or orbitals brings, so the crystal may be unstable against one.", "The values with spin–orbit coupling rest on a further run, with no atom moved. All the others leave it out. In our tests on four compounds of Pb, formation energies lay 0.12 eV per atom below measured enthalpies on average without the coupling, and 0.03 below with it.", "The hull is built from a list of measured and predicted phases of these elements, in the same method. Most of those were relaxed by a learned potential and then loosely by DFT, which in a few left the potential's cell as it was.", "Without spin–orbit coupling, which lowers free atoms of Tl, Pb, Bi and Po, the cohesive energy is too high.", "A label such as Bi1 counts that element's sites, in the structure's order.", "Our list of phases has no other structure of this formula, so none was compared.", "Without spin–orbit coupling, the gap in r²SCAN+rVV10 of a compound of Pb, Bi or Po can be far wider than the real one, as it is in PbTe and Bi₂Te₃.", "With spin–orbit coupling a gap in r²SCAN+rVV10 is usually too narrow, so it needn't be nearer the real one than the gap without."], "caution": "Some of these results are doubtful; see the notes after them.", "structure": {"cell": {"a": 4.693, "b": 17.901, "c": 7.327}, "sites": [["Sr", "4a", 0, 0.2024, 0], ["Ca", "4a", 0, 0.0142, 0.2841], ["Zn", "4a", 0, 0.4105, 0.124], ["Bi", "4a", 0, 0.1637, 0.5214], ["Bi", "4a", 0, 0.4341, 0.5093]], "relaxed_in": "r²SCAN+rVV10", "before_relaxation": {"source": "a calculated one, made by putting other elements into a structure from the Materials Project or the Crystallography Open Database and relaxing it with the learned potential PET-OMat", "space_group": "Cmc2_1", "cell": {"a": 4.774, "b": 18.073, "c": 7.431}, "sites": [["Sr", "4a", 0, 0.2027, 0], ["Ca", "4a", 0, 0.0139, 0.2928], ["Zn", "4a", 0, 0.41, 0.1332], ["Bi", "4a", 0, 0.1642, 0.5279], ["Bi", "4a", 0, 0.4331, 0.5198]]}}, "values": {"formation_energy_eV_per_atom": -0.845, "energy_above_hull_meV_per_atom": 0, "cohesive_energy_eV_per_atom": 3.03, "band_gap_eV": 0.27, "gap_is_direct": false, "least_direct_gap_eV": 0.37, "density_g_per_cm3": 6.59, "volume_Å3_per_atom": 30.78, "magnetic_order": "none", "formation_energy_with_spin_orbit_eV_per_atom": -0.823, "band_gap_with_spin_orbit_eV": 0.0, "dimensions_of_bonding": 3, "is_polar": true, "nearest_neighbours_Å": {"Zn–Bi": 2.8, "Ca–Bi": 3.19, "Sr–Bi": 3.36}, "neighbours": {"Sr": "6 Bi at 3.36 to 3.88 Å, 1 Zn at 3.83 Å and 1 Ca at 3.96 Å", "Ca": "6 Bi (5 at 3.19 to 3.23 and 1 at 3.72 Å), 4 Zn (2 at 3.21 and 2 at 3.68 Å), 2 Ca at 3.70 Å and 1 Sr at 3.96 Å", "Zn": "4 Bi (2 at 2.80, 1 at 2.85 and 1 at 2.91 Å), 4 Ca (2 at 3.21 and 2 at 3.68 Å) and 1 Sr at 3.83 Å", "Bi1": "2 Zn at 2.80 Å (114° apart), 2 Ca at 3.19 and 3.72 Å and 4 Sr (2 at 3.36, 1 at 3.57 and 1 at 3.88 Å)", "Bi2": "2 Zn at 2.85 and 2.91 Å (115° apart), 4 Ca (2 at 3.21 and 2 at 3.23 Å) and 2 Sr at 3.39 Å"}, "lowest_mixture_of_other_formulas": [{"formula": "Sr2ZnBi2", "space_group": "Ibam", "share_of_atoms": 0.495, "formation_energy_eV_per_atom": -0.861, "structure_is_by_analogy": true}, {"formula": "Ca9Zn4Bi9", "space_group": "Pbam", "share_of_atoms": 0.489, "formation_energy_eV_per_atom": -0.812, "structure_is_from": "the Materials Project"}, {"formula": "Sr4Zn51", "space_group": "R-3", "share_of_atoms": 0.013, "formation_energy_eV_per_atom": -0.218, "structure_is_from": "the Materials Project"}, {"formula": "SrBi2", "space_group": "P2_1/m", "share_of_atoms": 0.003, "formation_energy_eV_per_atom": -0.726, "structure_is_by_analogy": true}], "energy_above_that_mixture_meV_per_atom": -17}, "notes_on_the_results": {"notes": ["With a gap as narrow as this crystal's, r²SCAN+rVV10 can put the wrong valley lowest, as it does in Ge.", "The formation energy is relative to fcc Sr (ferromagnetic in r²SCAN+rVV10, unlike the real metal; the moments lower it by about 8 meV per atom), fcc Ca, hcp Zn and rhombohedral Bi.", "No moments survive from a start with parallel spins.", "The band gap is indirect, from a point near k = (0, 0.16, 0) to the zone-boundary point k = (0, 1, 0). At their nearest, the two edges' k-points lie 0.30 Å⁻¹ apart. The least direct gap lies at Γ. Here k is in the reciprocal axes of the conventional cell.", "With spin–orbit coupling it has no gap, as the valence and conduction bands overlap by at least 0.14 eV."]}, "run_times": {"relaxation_and_ground_state": ["The learned potential PET-MAD, first guess at the structure, which DFT may not use (10 atoms): 10 s on 4 vCPUs (AMD EPYC).", "r²SCAN+rVV10 single point, 6 runs (10 atoms): from 12 s (48 k-points, light settings) to 35 s (192 k-points) on 4 vCPUs (AMD EPYC), summing to 2.1 min.", "r²SCAN+rVV10 relaxation (10 atoms, 60 k-points, 5 steps): 12 s on 16 vCPUs (AMD EPYC).", "r²SCAN+rVV10 single point with band energies (10 atoms, 120 k-points, bands at 102 k-points): 23 s on 16 vCPUs (AMD EPYC).", "r²SCAN+rVV10 single point with band energies, 3 runs (10 atoms, 120 k-points): from 21 s (bands at 7 k-points) to 28 s (bands at 22 k-points) on 4 vCPUs (AMD EPYC), summing to 75 s.", "r²SCAN+rVV10+SOC single point with band energies (10 atoms, 48 k-points, bands at 12 k-points): 22 s on 16 vCPUs (AMD EPYC).", "Together these used 29 vCPU-minutes."]}}